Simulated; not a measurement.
{"formula": "Ba6AuGa2N", "space_group": "P2_1/c", "property": "Mössbauer parameters", "of": {"nucleus": "197Au"}, "method": {"name": "r²SCAN", "program": "dft", "known_error": "Those of linear gold(I) were 11 to 38% too small, and those of square-planar gold(III) up to 1.9 mm/s off, most of all where the measured one is near zero. These runs use the DFT code's usual PAW data, as the ground state did."}, "notes": ["The hyperfine field rests on the calculated magnetic order, leaves out its orbital and dipolar parts, which can be as large, and isn't given as a value. It has hardly been tested at this nucleus, and may be several times off.", "Spin–orbit coupling is left out, which can move the gradients at and beside Au. In our tests it moved some heavy elements' by next to nothing, and Bi's in Bi₂Se₃ by over half.", "The gradients are those of the magnetic state, whose order, uneven filling of the orbitals or slight distortion can give a site a gradient or an asymmetry that the structure's symmetry forbids.", "The line was fitted to shifts from −1.47 to +2.45 mm/s, so one outside that range may be further off.", "The remaining notes are on the crystal's structure and ground state.", "r²SCAN can give a metal moments that are too large, or that the real one lacks, and can choose the wrong order."], "values": {"sites": {"Au": {"isomer_shift_mm_per_s": null, "quadrupole_splitting_mm_per_s": 0.51, "Vzz_1e21_V_per_m2": 4.63, "asymmetry": 0.53, "Vzz_axis": "at 40° to its shortest bond (to Ba)", "contact_hyperfine_field_T": null}}}, "structure": {"cell": {"a": 7.886, "b": 8.43, "c": 13.888, "beta": 124.31}, "sites": [["Ba", "4e", 0.1549, 0.169, 0.4441], ["Ba", "4e", 0.2855, 0.7122, 0.4478], ["Ba", "4e", 0.3759, 0.0296, 0.2725], ["Au", "2a", 0, 0, 0], ["Ga", "4e", 0.2244, 0.0821, 0.7526], ["N", "2d", 0.5, 0, 0.5]], "relaxed_in": "r²SCAN", "starting_structure": "a calculated one from the Alexandria database"}, "ground_state": {"method": "r²SCAN", "program": "dft", "energy_above_hull_meV_per_atom": 74, "magnetic_order": "ferromagnetic"}, "notes_on_the_results": {"notes": ["The parameters are for atoms at rest. Velocities are for the γ ray of 77.3 keV. The splitting has the sign of eQVzz, for the ground level's tabulated quadrupole moment Q of +547 mb (Stone, IAEA, INDC(NDS)-0833, 2021).", "At Au the isomer shift comes out as +9.57 mm/s.", "At Au the calculation gives a contact hyperfine field of +20.8 T, counted as positive along the crystal's net spin moment.", "By Löwdin's projections in the DFT code, Au's d orbitals hold 9.73 electrons, and dxy + dx²−y² − (dxz + dyz)/2 − dz² is 0.00, with z along the axis of Vzz. These counts move charge from anions to cations, so they compare only between sites with like neighbours, and to about 0.03 electron. A positive imbalance makes Vzz more positive, but uneven p orbitals, which aren't counted, often outweigh it.", "The isomer shift is against a source in Pt, from the density at the nucleus by a straight line that is fitted to the measured shifts of 12 sites. It misses those by nearly a fifth of their range, so the shift isn't given as a value."]}, "run_times": {"this_property": ["r²SCAN single point with electric field gradients (20 atoms, 240 k-points, spin-polarised): 6.3 min on 16 vCPUs (Intel Xeon).", "r²SCAN single point with electric field gradients on a coarser k-mesh as a check (20 atoms, 120 k-points, spin-polarised): 8.3 min on 16 vCPUs (Intel Xeon).", "r²SCAN single point (20 atoms, 140 k-points, spin-polarised): 3.9 min on 16 vCPUs (Intel Xeon).", "Together these used 5.0 vCPU-hours."]}}